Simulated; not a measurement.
{"property": "migration barrier of a dopant or an impurity", "host": "HfSiO4", "host_structure": "zircon-type", "guest": "Ge", "defect": "interstitial Ge", "charge": 0, "unpaired_electrons": 0, "choice_of_charge": "A rough first look in r²SCAN tried the charges +4, +2 and 0. This one was taken as the lowest of those over part of the gap. It needn't be the stable one at a given Fermi level.", "definition": "The highest point of the lowest path that was found on which the guest can travel without end in at least one direction, counted from the defect's lowest form (a form is a relaxed local minimum), at a fixed charge and spin. As for diffusion in equilibrium, the path needn't pass through that form, though a guest that starts there has to get out of it first. The guest may take a host atom's site while that atom stays beside it (within 3.3 Å for the lowest form, unless the path has a lower one, and about 4.7 Å on the way, or 0.3 Å more in the larger cell). It leaves out the energy to form the defect, and any trapping at others.", "method": "Plane-wave PAW DFT in our DFT code, on the host's r²SCAN lattice, with the supercell fixed and all atoms free. Forms were relaxed from many starts and joined by climbing-image elastic bands, in r²SCAN at 420 eV, in 96 sites with one mean-value k-point. The search then went on from its low forms and hops in 324 sites with the Γ point. In all it took 90 relaxations and 69 bands in r²SCAN. r²SCAN's barrier is from single points on the deciding structures, at 520 eV with one mean-value k-point. HSE06's adds to each of those the change from r²SCAN to HSE06 in the 96-site cell, where both relaxed the forms and the bands. HSE06 had no search of its own. The barrier has no spin polarisation. Single points at 420 eV, with the searches' k-points, then tested the lowest form and the highest saddle against r²SCAN's triplet and, if that lay under 2.5 eV above, against a start with opposite spins. Warnings about magnetism can come from those. There is no zero-point, thermal, spin–orbit or added dispersion term.", "known_errors": "Against measured barriers of interstitials, r²SCAN missed 13 in covalent semiconductors, mostly silicon, by 0.11 eV on average (at worst 0.75 too low); 5 of H, Li and He in TiO₂, SnO₂ and In₂O₃ by 0.42 eV on average (at worst 1.15 too low); and 10 loosely measured ones, most in nitrides, by 0.43 eV on average (at worst 1.15 too low). HSE06 did about as well. None was of a halogen or in HfO₂, ZrO₂ or Al₂O₃, and a measured barrier can include trapping or be along a harder direction. The search can miss a lower form or path. A second one, with other random starts and twice the effort, moved 3 of 97 barriers by over 0.1 eV. VASP, on the same structures, came within 0.02 eV of 18 r²SCAN barriers of closed-shell defects in hosts with a gap, on average, and 0.11 at worst.", "doubts": ["Some of these results are doubtful; see the notes after them."], "migration_barrier_eV": {"r2SCAN": 0.44, "HSE06": 0.44}, "r2SCAN_barrier_is_for_travel": "along [0 0 1]", "directions": {"about": "These are r²SCAN's as relaxed, and those by extent count from form A. Directions and planes are in the conventional cell, and stand for their equivalents, which together may span more dimensions than one path does. All but the lowest had a lighter search, and so are upper bounds.", "r2SCAN_barriers_by_extent_of_travel_eV": {"along [0 0 1]": 0.44, "in all three dimensions": 1.35}}, "path": {"about": "Structures and energies here are r²SCAN's as relaxed, before the final single points, and energies count from form A. A letter stands for all of a form's copies by symmetry, and a hop may be taken either way. Up to five of the lowest forms are listed, with those on the path. Other atoms than those named may lie well off their sites.", "forms": {"A": {"r2SCAN_energy_eV": 0.0, "is": "Ge between the sites. Nearest to the guest are 3 O at 2.05 to 2.15 Å, 1 Si at 2.24 Å, 1 O at 2.49 Å and 1 Hf at 2.54 Å."}, "B": {"r2SCAN_energy_eV": 0.33, "is": "Ge between the sites. Nearest to the guest are 2 O at 2.02 to 2.03 Å, 2 Hf at 2.48 to 2.49 Å and 1 O at 2.52 Å."}, "C": {"r2SCAN_energy_eV": 0.37, "is": "Ge between the sites. Nearest to the guest are 2 O at 1.98 to 2.17 Å, 1 O at 2.37 Å and 1 Hf at 2.46 Å."}}, "hops": [{"hop": 1, "between": ["B", "A"], "largest_moves": "Ge by 1.8 Å", "r2SCAN_energies_along_it_eV": [0.33, 0.36, 0.37, 0.44, 0.31, 0.06, 0.0], "is_the_highest": true}, {"hop": 2, "between": ["B", "C"], "largest_moves": "Ge by 0.8 Å", "r2SCAN_energies_along_it_eV": [0.33, 0.34, 0.36, 0.37, 0.37]}, {"hop": 3, "between": ["A", "C"], "largest_moves": "O by 0.7 Å, O by 0.6 Å and Ge by 0.6 Å", "r2SCAN_energies_along_it_eV": [0.0, 0.08, 0.28, 0.41, 0.37]}], "a_sequence_of_hops_that_repeats": [1, 2, 3], "at_the_highest_saddle": "Nearest to the guest are 2 O at 2.06 to 2.09 Å, 1 Si at 2.48 Å, 1 O at 2.48 Å and 1 Hf at 2.54 Å."}, "r2SCAN_as_relaxed_by_sites_in_the_supercell_eV": {"96": 0.5, "324": 0.44}, "structures": {"about": "The cells are the host's r²SCAN ones. The atoms are those within 4.5 Å of the guest, in Å from it, as r²SCAN relaxed them. The saddle needn't lie beside the lowest form.", "space_group": "I4_1/amd (141)", "conventional_cell_ang": [[6.582, 0.0, 0.0], [0.0, 6.582, 0.0], [0.0, 0.0, 5.971]], "supercell_ang": [[-9.872, 9.872, 8.957], [9.872, -9.872, 8.957], [9.872, 9.872, -8.957]], "lowest_form": ["Ge 0.00 0.00 0.00", "O -0.30 -2.00 0.29", "O -1.32 0.65 1.52", "O -0.21 2.10 -0.45", "Si -1.49 -1.37 -0.96", "O 2.06 -0.18 -1.39", "Hf 1.97 -1.46 0.66", "Si -1.49 2.00 0.57", "O 2.38 0.72 1.06", "O -1.80 -0.25 -2.21", "Hf 2.02 1.91 -0.89", "O 0.68 -1.41 2.52", "Hf -1.45 -1.59 2.10", "O -2.68 -1.46 0.17", "O -2.65 1.91 -0.53", "Si 1.91 -1.43 -2.41", "O 0.67 1.82 -2.78", "Hf -1.45 1.85 -2.48", "Si 2.01 1.89 2.09", "O 1.91 -2.62 -1.31", "O -1.43 -2.61 -2.03", "O 0.72 1.82 3.09", "O 0.66 -1.39 -3.45", "O 1.92 3.11 1.01", "O -1.49 3.11 1.72", "O 1.94 -3.54 1.01", "O -1.40 -0.22 3.95", "Hf -1.36 1.86 3.59", "O 4.02 -1.44 0.19", "O 3.12 -1.47 2.53", "O -1.53 -3.61 1.75", "Si 1.89 -1.43 3.59", "Hf -1.46 -1.43 -3.92"], "highest_saddle": ["Ge 0.00 0.00 0.00", "O -2.02 0.12 0.37", "O 1.98 0.25 0.60", "Si -1.60 1.48 1.17", "O -0.23 1.31 2.10", "Hf -1.46 -2.06 -0.28", "O 0.75 -2.32 -0.83", "O 0.88 1.83 -1.60", "Si 2.00 1.58 -0.43", "O -1.35 -0.67 -2.16", "Hf -1.36 1.48 -1.84", "O -0.19 -2.22 1.67", "Hf 1.88 -2.00 1.12", "O -1.52 2.65 0.06", "Si 1.94 -1.98 -1.86", "O 1.96 2.66 0.76", "O 1.86 -0.67 -2.84", "Hf 1.90 1.42 2.63", "O 1.84 -0.68 2.98", "Si -1.43 -2.00 2.68", "O -2.65 -2.09 1.62", "O 3.14 -1.91 -0.77", "O 3.23 1.46 -1.45", "O -2.67 1.62 2.36", "O -1.43 -0.71 3.67", "O -0.16 1.40 -3.75", "Si -1.38 -1.87 -3.28", "O -3.48 1.43 -1.45", "O -3.51 -1.93 -0.74", "O -1.45 -3.12 -2.25", "Hf 1.95 1.44 -3.38", "O -1.38 -4.08 0.06", "O -1.38 3.52 -2.27"]}, "notes_on_the_results": {"doubts": ["The lowest form's or the saddle's largest moves, in the smaller cell and then in HSE06, add up to over 0.8 Å, so HSE06's value is less sure."]}, "warnings_in_any_run_including_those_set_aside": {"cutoff_below_recommended": "The cutoff of 420 eV is below the recommended 500 eV.", "changed_orbitals": "An atom's p, d or f electrons moved to other orbitals or atoms between two SCF runs.", "barrier_in_doubt": "The path is highest at an end point, so it has no barrier, to the accuracy of force_tolerance.", "neb_electronic_states": "The barrier may be based on energies from two different electronic states.", "neb_end_point": "The first end point is at least 0.045 eV higher than another geometry on the same side of the energy maximum, so the barrier from this end point is underestimated.", "lost_moment": "An atom or the cell lost its initial magnetic moment."}, "run_times": ["a first look at one charge, with several r²SCAN relaxations side by side, in our DFT code (97 atoms): 356 s on 16 vCPUs (AMD EPYC).", "a stretch of the search, which is many r²SCAN relaxations and elastic bands, in our DFT code, 4 runs (97 to 325 atoms): 2,959 to 7,012 s each on 16 vCPUs (AMD EPYC).", "r²SCAN single point, in our DFT code, 2 runs (97 atoms): 23 to 28 s each on 16 vCPUs (AMD EPYC).", "r²SCAN single point, at the higher cutoff and on the finer mesh, in our DFT code, 6 runs (325 atoms): 144 to 194 s each on 16 vCPUs (AMD EPYC).", "relaxations in r²SCAN and then in HSE06, in our DFT code (97 atoms): 133 s on 16 vCPUs (AMD EPYC).", "elastic bands in r²SCAN and then in HSE06, with their ends' relaxations, in our DFT code, 5 runs (97 atoms): 562 to 987 s each on 16 vCPUs (AMD EPYC).", "HSE06 single point, in our DFT code (97 atoms): 75 s on 16 vCPUs (AMD EPYC).", "r²SCAN single points that test a closed shell against spin-polarised states, in our DFT code (325 atoms): 585 s on 16 vCPUs (AMD EPYC).", "r²SCAN and HSE06 single points that test a closed shell against spin-polarised states, in our DFT code, 2 runs (97 atoms): 384 to 468 s each on 16 vCPUs (AMD EPYC)."]}